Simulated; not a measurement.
{"formula": "Sm2RuGe2", "space_group": "C2/m", "property": "band gap", "method": {"name": "HSE06, without phonons or spin–orbit coupling", "program": "our DFT code", "known_error": "In our tests HSE06 closed several narrow gaps, of up to 0.3 eV, and an optical one of 0.75 eV. A zero can also be false where the real crystal has a lower symmetry."}, "notes": ["The remaining notes are on the crystal's structure and ground state.", "Sm is calculated as trivalent, with its 4f electrons held in the core, so their moment and levels are left out. Its PAW file is pslibrary's, regenerated with an added f projector that was set by agreement with VASP."], "caution": "The crystal's structure or ground state is in some doubt; see the notes after the results.", "values": {"band_gap_eV": 0.0}, "structure": {"cell": {"a": 11.024, "b": 4.314, "c": 10.427, "beta": 119.22}, "sites": [["Sm", "4i", 0.0018, 0, 0.1735], ["Sm", "4i", 0.1849, 0, 0.6082], ["Ru", "4i", 0.2731, 0, 0.1241], ["Ge", "4i", 0.3473, 0, 0.933], ["Ge", "4i", 0.4948, 0, 0.6273]], "relaxed_in": "r²SCAN", "starting_structure": "a measured one from the Crystallography Open Database"}, "ground_state": {"method": "r²SCAN", "program": "our DFT code", "energy_above_hull_meV_per_atom": 16, "band_gap_eV": 0.0, "magnetic_order_without_4f_moments": "ferromagnetic", "kind_of_order_is_decided_in_this_method": false}, "notes_on_the_results": {"notes": ["Neither spin has a gap at the Fermi level in HSE06.", "The remaining notes are on the crystal's structure and ground state.", "The magnetic order is undecided, since the lowest states are too close to rank with confidence. DFT often gives a metal weak moments, outside its 4f shells, that the real one lacks, so this one's may not be real."]}, "run_times": {"this_property": ["Our DFT code, HSE06 single point with band energies (10 atoms, 100 k-points, bands at 10 k-points, spin-polarised): 22 min on 16 vCPUs (AMD EPYC)."]}}